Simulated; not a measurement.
{"formula": "Sr6Ge2NS", "space_group": "P2_1/c", "property": "band gap", "method": {"name": "HSE06, without phonons or spin–orbit coupling", "program": "dft", "known_error": "In our tests HSE06 and r²SCAN disagreed on which magnets are half-metals, as on Co₂MnSi and Co₂FeSi, and we have no test of one spin's gap against measurement."}, "notes": ["HSE06 exaggerates a metal's splitting of the spins, and can make a half-metal of one that really has no such gap, or no moments.", "The calculation keeps the crystal's symmetry, so it could miss a gap that needs orbitals or charges to order, or atoms to pair."], "caution": "The crystal's structure or ground state is in some doubt; see the notes after the results.", "values": {"band_gap_eV": 0.0, "gap_of_one_spin_eV": 1.47, "sizes_of_the_largest_moments_within_atomic_spheres_μB": {"Ge": 0.26}}, "structure": {"cell": {"a": 7.32, "b": 7.695, "c": 12.914, "beta": 124.53}, "sites": [["Sr", "4e", 0.1302, 0.2127, 0.4522], ["Sr", "4e", 0.2438, 0.6819, 0.4537], ["Sr", "4e", 0.3255, 0.0304, 0.2344], ["Ge", "4e", 0.2322, 0.0623, 0.7491], ["N", "2a", 0, 0, 0], ["S", "2d", 0.5, 0, 0.5]], "relaxed_in": "r²SCAN+rVV10", "starting_structure": "a calculated one from the Alexandria database"}, "ground_state": {"method": "r²SCAN+rVV10", "program": "dft", "energy_above_hull_meV_per_atom": 53, "band_gap_eV": 0.0, "magnetic_order": "ferromagnetic", "kind_of_order_is_decided_in_this_method": false}, "notes_on_the_results": {"notes": ["It is a half-metal in HSE06: the majority spin has a gap of 1.47 eV, with the Fermi level about 0.2 eV above the gap's lower edge.", "In r²SCAN+rVV10 it isn't a half-metal.", "The remaining notes are on the crystal's structure and ground state.", "The magnetic order is undecided, since the lowest states are too close to rank with confidence. DFT often gives a metal weak moments that the real one lacks, so this one's may not be real."]}, "run_times": {"this_property": ["HSE06 single point with band energies (20 atoms, 24 k-points, bands at 11 k-points, spin-polarised): 77 s on 32 vCPUs (AMD EPYC)."]}}